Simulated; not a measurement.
{"formula": "BaLaNiO4", "space_group": "I4mm", "property": "orbital make-up of the electronic states", "method": {"name": "r²SCAN+U (U = 2.4 eV on Ni), with Löwdin's projections of the states", "program": "our DFT code", "known_error": "In our tests on eleven compounds of Cr to Ni, VASP's U, which acts on other orbitals than our DFT code's, gave the d states 1 to 9 points more of the valence edge, in one made the lowest empty state another band's, and moved the d states' centre up by up to 0.4 eV and the anion's p down by up to 0.6 in the five where those were compared, while another choice of orbitals often changes a share by 10 to 60% of itself."}, "notes": ["Our DFT code projects the states on free atoms' orbitals, made orthogonal by Löwdin's method, and our own script averages over energy, so counts and shares are approximate.", "A shell's centre is the mean energy of the middle 80% of its filled states, over all its element's atoms, and its marks are the means around their 10% and 90% points. Its count includes its share of the bonds, so a formally empty shell has one too.", "What a shell has below the lowest energy that is counted, as in the 2s bands of N, O and F, is left out, so its count can be short.", "Energies are from the Fermi level, and states are counted down to −12 eV, or −17 for Ba 5p. A shell may have gaps between its marks, so its centre is a mean and needn't be a level. Weight in a distant band can pull a mark far out, and the centre too.", "The U lowers the filled states of the shell that it acts on and raises the empty ones, so these figures depend on its size.", "Densities of states are of both spins, and are converged to about 5%, except beside narrow peaks and in dips. Those at the Fermi level are averaged over about 0.1 eV, so beside a steep edge they take in its tail.", "The rest of the states lies in shells that aren't named, such as most elements' outer s, or in no orbital, as between the atoms. Most metals' empty p shells aren't projected on, so their neighbours' counts and shares take in part of that weight.", "The empty d shell of Ba is projected on for the shares, and not for the counts.", "The d shells of Ba and La are wide enough to take in part of the neighbours' states, so their weight in the filled states and at the Fermi level can be too high.", "The f shell of La is empty in the free atom, so its count is mixed in from other states, and its weight in the filled states and at the Fermi level depends much on the projection.", "These states are calculated without spin–orbit coupling, which would split Ba 5p.", "The remaining notes are on the crystal's structure and ground state.", "r²SCAN+U can choose the wrong magnetic order, or give one to a crystal that really has none."], "caution": "The crystal's structure or ground state is in some doubt; see the notes after the results.", "structure": {"cell": {"a": 3.912, "c": 12.716}, "sites": [["Ba", "2a", 0, 0, 0], ["La", "2a", 0, 0, 0.2798], ["Ni", "2a", 0, 0, 0.642], ["O", "2a", 0, 0, 0.4714], ["O", "2a", 0, 0, 0.7986], ["O", "4b", 0, 0.5, 0.154]], "relaxed_in": "r²SCAN+U (U = 2.4 eV on Ni)", "starting_structure": "a calculated one from the Alexandria database"}, "values": {"filled_shells": {"Ba 5p": {"electrons_per_atom": 5.8, "centre_eV": -10.76, "lower_mark_eV": -11.1, "upper_mark_eV": -8.8}, "La 5d": {"electrons_per_atom": 1.2, "centre_eV": -2.83, "lower_mark_eV": -5.6, "upper_mark_eV": -1.4}, "La 4f": {"electrons_per_atom": 0.2, "centre_eV": -2.09, "lower_mark_eV": -4.6, "upper_mark_eV": -1.0}, "Ni 3d": {"electrons_per_atom": 8.1, "centre_eV": -3.77, "lower_mark_eV": -5.5, "upper_mark_eV": -1.4}, "O 2p": {"electrons_per_atom": 5.0, "centre_eV": -2.4, "lower_mark_eV": -5.1, "upper_mark_eV": -1.0}}, "states_at_the_fermi_level_per_eV_per_atom": 0.12, "mean_states_per_eV_per_atom_in_ranges_from_the_fermi_level": {"−1.5 to 0 eV": 0.68, "−0.3 to 0 eV": 0.11, "0 to 0.3 eV": 0.14, "0 to 1.5 eV": 0.093}, "shares_at_the_fermi_level_percent": {"O 2p": 69, "Ni 3d": 23, "La 5d": 2, "Ba 5d": 2, "La 4f": 1, "the rest": 5}, "states_at_the_fermi_level_per_eV_per_atom_of_its_element": {"Ba 5d": 0.013, "La 5d": 0.014, "La 4f": 0.005, "Ni 3d": 0.19, "O 2p": 0.15}}, "ground_state": {"method": "r²SCAN+U", "program": "our DFT code", "energy_above_hull_meV_per_atom": 25, "magnetic_order": "ferromagnetic", "kind_of_order_is_decided_in_this_method": false}, "notes_on_the_results": {"notes": ["Within 1.5 eV of the Fermi level the density of states, per eV and atom and averaged over about 0.1 eV, is highest (1.71) at the lower end of that range. Within 1.5 eV of the Fermi level it is lowest (0.026) at the upper end of that range.", "The remaining notes are on the crystal's structure and ground state.", "Another structure of this formula, one from our own calculations in space group Cm, lies 20 meV per atom below the crystal.", "The magnetic order is undecided, since the lowest states are too close to rank with confidence.", "The Ni ions lie on a symmetry axis and, by a rough count from the net moment, may have their d level partly filled, and no run started from a Jahn–Teller distortion that alternates from ion to ion. So r²SCAN+U could have missed a gap that needs such a distortion, or an order of the orbitals or charges.", "The electrons with a U may settle in several states, and this is the lowest that a search found in this cell.", "The crystal comes out as a metal with its U, which suits insulators: a U favours moments, and an order of charges or orbitals that would open a gap can be missed."]}, "run_times": {"this_property": ["Our DFT code, r²SCAN+U single point with density of states, 2 runs (7 atoms, 10×10×10 k-mesh, 18×18×18 k-mesh for the density of states, spin-polarised): 64 to 66 s each on 16 vCPUs (AMD EPYC).", "Of these, the runs added for the analysis of the shells (methods run: r²SCAN+U) used 17 vCPU-minutes.", "Of these, the runs added for the analysis of the Fermi level (methods run: r²SCAN+U) used 18 vCPU-minutes.", "A calculation may also rest on runs that weren't added for it."]}}